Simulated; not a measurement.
{"formula": "Cu5O4(PO4)2", "space_group": "Pc", "property": "magnetic ground state among collinear orders", "method": {"name": "r²SCAN", "program": "dft", "known_error": "On insulators without a U in our tests, it told rightly whether a magnet has a net moment or is an antiferromagnet in 124 of 135, missed measured ordered moments by 0.4 μB on average, and gave an order to 9 of 22 that really have none. Its competing phases and elements may have used any of our builds. Put on one zero, their energies agreed within 0.13 meV per atom in nine of ten, but about one magnetic run in fifty ended in another state."}, "notes": ["The moments are spins alone, and a site's is that within a sphere whose radius is about 0.4 of its atom's shortest bond.", "A label such as Cu2 counts that element's sites, in the structure's order."], "caution": "Some of these results are doubtful; see the notes after them.", "structure": {"cell": {"a": 4.514, "b": 5.806, "c": 15.781, "beta": 95.07}, "sites": [["Cu", "2a", 0, 0.0922, 0], ["Cu", "2a", 0.0165, 0.2616, 0.7553], ["Cu", "2a", 0.022, 0.406, 0.5158], ["Cu", "2a", 0.0658, 0.2193, 0.1715], ["Cu", "2a", 0.9671, 0.2515, 0.3395], ["P", "2a", 0.4993, 0.1672, 0.6193], ["P", "2a", 0.5217, 0.3659, 0.9002], ["O", "2a", 0.1439, 0.145, 0.4424], ["O", "2a", 0.1664, 0.0641, 0.2718], ["O", "2a", 0.2749, 0.3649, 0.6219], ["O", "2a", 0.3013, 0.0565, 0.098], ["O", "2a", 0.3174, 0.3833, 0.9719], ["O", "2a", 0.3552, 0.3903, 0.8134], ["O", "2a", 0.6682, 0.1233, 0.705], ["O", "2a", 0.7096, 0.1435, 0.9081], ["O", "2a", 0.7096, 0.1909, 0.5497], ["O", "2a", 0.7491, 0.4295, 0.4094], ["O", "2a", 0.8692, 0.4084, 0.2399], ["O", "2a", 0.8761, 0.3199, 0.0691]], "relaxed_in": "r²SCAN", "starting_structure": "a calculated one from the Materials Project"}, "values": {"magnetic_order": "antiferromagnetic", "kind_of_order_is_decided_in_this_method": false, "net_moment_μB_per_formula_unit": 0.0, "site_moments_μB": {"Cu2": [0.57, -0.57], "Cu3": [1.0, -1.0], "O1": [0.18, -0.18], "O12": [0.23, -0.23], "O2": [0.11, -0.11], "O11": [0.09, -0.09], "O5": [0.09, -0.09], "O9": [0.07, -0.07], "O3": [0.11, -0.11], "O8": [0.03, -0.03], "O10": [0.08, -0.08]}, "list_of_orders": [{"order": "spins opposed in all of the Cu–Cu pairs at 3.93 Å and 1/3 at 4.52 Å", "energy_meV_per_magnetic_atom": -23}, {"order": "spins opposed in none of the Cu–Cu pairs at 2.91 Å, all at 3.93 Å and 2/5 at 4.52 Å (0.5 to 0.9 μB on Cu)", "energy_meV_per_magnetic_atom": -7.1}, {"order": "spins opposed in none of the Cu–Cu pairs at 2.91 Å, none at 3.93 Å and 3/5 at 4.52 Å (0.5 to 0.9 μB on Cu)", "energy_meV_per_magnetic_atom": -5.7}, {"order": "spins opposed in none of the Cu–Cu pairs at 2.91 Å, half at 3.93 Å and 1/5 at 4.52 Å (0.5 to 0.9 μB on Cu)", "energy_meV_per_magnetic_atom": -4.6}, {"order": "parallel spins (0.5 to 0.8 μB on Cu)", "energy_meV_per_magnetic_atom": 0}, {"order": "spins opposed in all of the Cu–Cu pairs at 2.91 Å, none at 3.93 Å and 2/5 at 4.52 Å (0.5 to 0.9 μB on Cu)", "energy_meV_per_magnetic_atom": 40}]}, "ground_state": {"method": "r²SCAN", "program": "dft", "energy_above_hull_meV_per_atom": 100}, "notes_on_the_results": {"notes": ["By their coarse meshes of k-points, the list's energies can be several meV off.", "The crystal's relaxation began in space group P2_1/c with 38 atoms in the primitive cell, and didn't keep that symmetry.", "Another structure of this formula, one from the Materials Project in space group P-1, lies 8 meV per atom below the crystal.", "The magnetic order is undecided, since the lowest states are too close to rank with confidence. One of them has a net moment of 2.5 μB per formula unit, and the values are for another. Spins are parallel out to 3.87 Å, and opposed in all of the Cu2–Cu2 pairs at 4.51 Å and in all of the Cu3–Cu3 pairs at 4.51 Å.", "This is the lowest state found from 32 collinear starts. The list's distances and energies, per magnetic atom, are from rougher runs with fewer k-points, on one structure from earlier in the search, far from the final one. The order that ends lowest has none at 3.93 Å and 2/3 at 4.52 Å opposed. With the two compared states relaxed and with the full k-points, this state lies 36 meV per magnetic atom below parallel spins. The list leaves out further states, from +16.5 up. The atoms that count as magnetic here are 2/5 of the Cu.", "Without a U, the gap in r²SCAN of a compound with moments on an open d shell can be several times too narrow."]}}